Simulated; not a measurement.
{"formula": "Cu3PSe4", "space_group": "Pmn2_1", "property": "point defect", "of": {"defect": "O on Se's site", "site": ["Se", "4b", 0.2427, 0.6639, 0.6168]}, "method": {"name": "r²SCAN supercell at one k-point, searched from several starting structures in PBEsol, corrected for its size, and set against HSE06's band edges", "program": "VASP 6.6.1, with our DFT code for the band edges and the permittivity, and pydefect 0.10.1 for the correction", "known_error": "This sort of defect wasn't checked systematically, but donors' levels deeper than 0.1 eV were 0.4 eV from measured ones on average, and anion vacancies' 0.6 eV; formation energies were 0.5 eV off for Schottky and Frenkel pairs, nearly all in halides, and a like calculation of neutral oxygen vacancies was 0.8 eV off."}, "notes": ["Charges from +2 to −2 were calculated, in a supercell of 64 atoms whose images lie 12.0 Å apart. There, at one mean-value k-point, away from Γ, VASP relaxed 16 defect structures with PBEsol, and then, with r²SCAN, the best at each charge that the defect held. A relaxation stops, often at its first step in the second functional, once it is predicted to gain under 4 meV more in the first or 8 meV in the second, and that gain is counted. One that runs out of steps may have up to 50 meV left. The size correction (after Kumagai and Oba) uses a static permittivity of 12.3 to 13.1 by axis, from our DFT code's perturbation theory with r²SCAN. That functional gives this crystal a direct gap of only 0.34 eV, so the permittivity is a rough one, from a coarse k-mesh that avoids the points of high symmetry. Of three sites it is on the one that is lowest at a charge of 0, by 0.21 and 0.40 eV in PBEsol. Its other charges were started only there, and on another site its levels may differ.", "O₂ is taken as no richer than at 1000 K and 1 bar, and all else is at 0 K.", "An electron that might trap itself beside it wasn't sought. Only the nearest neighbours are listed, so longer bonds may be left out.", "The remaining notes are on the crystal's structure and ground state.", "r²SCAN puts Cu's and Ag's filled d levels too high, so such a compound's gap is typically 0.6 to 1.1 eV too narrow, and can close."], "values": {"host_band_gap_eV": 1.06, "stable_charges": [0], "transition_levels": [], "formation_energy_with_fermi_level_at_valence_band_top_eV": {"0": 0.97, "-2": 3.27}, "formation_energy_with_fermi_level_in_mid_gap_eV": 0.97, "growth_for_these_energies": {"favours_the_defect": "most", "chemical_potentials_from_elements_at_0_K_eV": {"O": -2.9, "Se": -0.25}, "in_equilibrium_with": ["solid CuSe from our own calculations", "solid CuP₂ from the Materials Project", "solid P₂O₅ from the Materials Project"]}}, "structure": {"cell": {"a": 7.675, "b": 6.668, "c": 6.377}, "sites": [["Cu", "2a", 0, 0.1539, 0], ["Cu", "4b", 0.2465, 0.3242, 0.4897], ["P", "2a", 0, 0.8275, 0.4989], ["Se", "2a", 0, 0.1453, 0.623], ["Se", "2a", 0, 0.8214, 0.1423], ["Se", "4b", 0.2427, 0.6639, 0.6168]], "relaxed_in": "r²SCAN", "starting_structure": "a measured one from the Crystallography Open Database"}, "ground_state": {"method": "r²SCAN", "program": "our DFT code", "energy_above_hull_meV_per_atom": 0, "magnetic_order": "none"}, "notes_on_the_results": {"notes": ["Aligned by the mean electrostatic potential, HSE06's valence-band top lies 0.53 eV below r²SCAN's, and its conduction-band bottom 0.19 eV above r²SCAN's, whose gap is 0.34 eV with the supercell's settings. Unless it is said below, a deep level stays put while those edges move, so its depth changes by that edge's shift.", "The defect is neutral at every Fermi level, with no level in the gap. No negative state was found to be stable in the gap (though the crossing (0/−2) lies only 0.08 eV inside the conduction band).", "At a charge of 0, it has 1 P at 1.51 Å and 1 Cu at 2.01 Å, where Se had 1 P at 2.29 Å and 3 Cu at 2.38 to 2.44 Å, and lies 0.7 Å off the site, and 2 Cu atoms have moved 0.6 to 0.8 Å away from the defect's site."]}, "run_times": {"this_property": ["Our DFT code, r²SCAN single point (16 atoms, 36 k-points): 10 s on 4 vCPUs (AMD EPYC).", "Our DFT code, HSE06 single point with band energies (16 atoms, 54 k-points, bands at 3 k-points): 4.8 min on 16 vCPUs (AMD EPYC).", "Our DFT code, r²SCAN single point with band energies (16 atoms, 64 k-points, bands at 4 k-points): 28 s on 4 vCPUs (AMD EPYC).", "Our DFT code, r²SCAN DFPT permittivity and Born charges with their ground state (16 atoms, 36 k-points): 5.7 min on 16 vCPUs (AMD EPYC).", "Our DFT code, r²SCAN DFPT Γ-point phonons with their ground state (16 atoms, 36 k-points): 51 min on 16 vCPUs (AMD EPYC).", "pydefect, finite-size charge corrections, 14 runs: 2 s each on 4 vCPUs (AMD EPYC), summing to 28 s.", "Its runs, timed or not, include those on the perfect crystal, and any on an element, but not those behind its hull of competing phases."]}}